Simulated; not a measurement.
{"formula": "NbW3Fe8", "space_group": "P3m1", "property": "Bader charges", "method": {"name": "r²SCAN, with Bader's analysis of the density", "program": "our DFT code", "known_error": "In our tests on over 100 crystals, our DFT code's and VASP's mean charges of an element differed by 0.01 e in the median, and by about 0.3 e at most, in perchlorates, where our DFT code's match a calculation with all the electrons."}, "notes": ["Sites are numbered by element in the order of the structure's list, and are given only where an element's atoms differ by 0.05 e or more.", "A Bader charge is not an oxidation state: in a salt it's usually smaller, and in an alloy it also counts how the atoms share the space.", "Our own script averages the atoms' charges, and gives any maximum of the density on a bond between two like atoms of a non-metal or metalloid to those atoms.", "Electrons between the atoms, as in an electride, count as an atom's unless the density has a maximum there.", "The values leave out spin–orbit coupling.", "The remaining notes are on the crystal's structure and ground state.", "r²SCAN puts the magnetic metals Cr, Fe and Co too low in energy beside many of their compounds, so one that has been made can seem unstable, most of all where that element is among its competing phases.", "r²SCAN can give a metal moments that are too large, or that the real one lacks, and can choose the wrong order."], "structure": {"cell": {"a": 4.811, "c": 7.861}, "sites": [["Nb", "1a", 0, 0, 0], ["W", "1a", 0, 0, 0.385], ["W", "1b", "1/3", "2/3", 0.4986], ["W", "1b", "1/3", "2/3", 0.8727], ["Fe", "1c", "2/3", "1/3", 0.4385], ["Fe", "1c", "2/3", "1/3", 0.9378], ["Fe", "3d", 0.497, 0.503, 0.1904], ["Fe", "3d", 0.8359, 0.1641, 0.6872]], "relaxed_in": "r²SCAN", "starting_structure": "a calculated one from the Alexandria database"}, "values": {"mean_charges_e": {"Nb": 1.04, "W": 0.12, "Fe": -0.17}, "charges_of_unlike_sites_e": {"W1": 0.15, "W2": 0.21, "W3": -0.01, "Fe1": -0.12, "Fe2": -0.25, "Fe3": -0.2, "Fe4": -0.14}, "mean_basin_volumes_Å3": {"Nb": 13.8, "W": 17.0, "Fe": 11.6}}, "ground_state": {"method": "r²SCAN", "program": "our DFT code", "energy_above_hull_meV_per_atom": 113, "magnetic_order": "ferromagnetic"}, "run_times": {"this_property": ["Our DFT code, r²SCAN single point with Bader charges (12 atoms, 800 k-points, spin-polarised): 79 s on 16 vCPUs (AMD EPYC)."]}}